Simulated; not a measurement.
{"formula": "NiTeO2", "space_group": "P1", "property": "magnetic ground state among collinear orders", "method": {"name": "r²SCAN+U (U = 2.4 eV on Ni)", "program": "dft", "known_error": "On oxides and halides with a U in our tests, it told rightly whether a magnet has a net moment or is an antiferromagnet in 158 of 184, missed measured ordered moments by 0.3 μB on average, and gave an order to 10 of 11 that really have none. Its competing phases and elements may have used any of our builds. Put on one zero, their energies agreed within 0.13 meV per atom in nine of ten, but about one magnetic run in fifty ended in another state."}, "notes": ["The moments are spins alone, and a site's is that within a sphere whose radius is about 0.4 of its atom's shortest bond.", "A label such as Ni1 counts that element's sites, in the structure's order.", "The values with spin–orbit coupling rest on a further run, with no atom moved and the spins started along c. All the others leave it out.", "In our tests on oxides of divalent Mn or Ni, the gap in r²SCAN with a U was mostly too narrow, by up to 1.8 eV."], "caution": "Some of these results are doubtful; see the notes after them.", "values": {"magnetic_order": "antiferromagnetic", "kind_of_order_is_decided_in_this_method": true, "net_moment_μB_per_formula_unit": 0.0, "site_moments_μB": {"Ni1": [1.6, -1.6], "Ni2": [1.59, -1.59], "O1": [0.06, -0.06], "O3": [0.06, -0.06]}, "with_spin_orbit": {"sizes_of_spin_moments_μB": {"Ni": 1.59}}, "without_it_on_the_same_k_points": {"sizes_of_spin_moments_μB": {"Ni": 1.6}}, "list_of_orders": [{"order": "the ground state's order (spins opposed in none of the Ni1–Ni2 pairs at 3.02 Å, all at 3.22 Å, all at 3.92 Å and none of the Ni1–Ni1 pairs at 4.83 Å)", "energy_meV_per_magnetic_atom": -24}, {"order": "spins opposed in all of the Ni1–Ni2 pairs at 3.02 Å, all at 3.22 Å, all at 3.92 Å and none of the Ni1–Ni1 pairs at 4.83 Å", "energy_meV_per_magnetic_atom": -19.4}, {"order": "spins opposed in none of the Ni1–Ni2 pairs at 3.02 Å, none at 3.22 Å, all at 3.92 Å and all of the Ni1–Ni1 pairs at 4.83 Å", "energy_meV_per_magnetic_atom": -18.5}, {"order": "parallel spins", "energy_meV_per_magnetic_atom": 0}]}, "structure": {"cell": {"a": 4.835, "b": 5.254, "c": 5.589, "alpha": 71.31, "beta": 82.61, "gamma": 83.16}, "sites": [["Ni", "1a", 0, 0, 0], ["Ni", "1a", 0.0991, 0.7383, 0.5515], ["Te", "1a", 0.3073, 0.4176, 0.0974], ["Te", "1a", 0.6526, 0.0532, 0.652], ["O", "1a", 0.0189, 0.6035, 0.2592], ["O", "1a", 0.089, 0.3988, 0.8409], ["O", "1a", 0.1999, 0.0575, 0.2625], ["O", "1a", 0.3121, 0.8461, 0.7969]], "relaxed_in": "r²SCAN+U (U = 2.4 eV on Ni)", "starting_structure": "a calculated one from the Alexandria database"}, "ground_state": {"method": "r²SCAN+U", "program": "dft", "energy_above_hull_meV_per_atom": 215}, "notes_on_the_results": {"notes": ["By their coarse meshes of k-points, the list's energies can be several meV off.", "One compound that might be among its lowest competing phases, Ni₂₃Te₄₂ (from the Materials Project, space group P-1, with 65 atoms in its primitive cell), went uncalculated, so the energy above the hull may be too low.", "Spins are parallel out to 3.02 Å, and opposed in all of the Ni1–Ni2 pairs at 3.19 Å and in all at 3.93 Å. The spins form (001) layers 2.4 to 2.9 Å apart, two up and two down. The pairs that O bridges at over 140° are Ni–O–Ni at 3.93 Å (151°), all opposed.", "This is the lowest state found from 17 collinear starts. The list's distances and energies, per Ni, are from rougher runs with fewer k-points, on the structure relaxed from parallel spins. With the two compared states relaxed and with the full k-points, this state lies 25 meV per Ni below parallel spins. The list leaves out further states, from −16.0 up.", "The electrons with a U may settle in several states, and this is the lowest that a search found in this cell."]}}